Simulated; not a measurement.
{"formula": "CaPt3Ga6", "space_group": "P2_1/m", "property": "orbital make-up of the electronic states", "method": {"name": "r²SCAN, with Löwdin's projections of the states", "program": "our DFT code", "known_error": "In our tests on 61 crystals, our DFT code and VASP agreed within 0.05 eV on a centre and 1 point on a share nine times in ten, but another choice of orbitals often changes a share by 10 to 60% of itself, and typically moves a centre by 0.1 eV, or by 0.3 for an early metal's d and 0.7 for a metal's p."}, "notes": ["Our DFT code projects the states on free atoms' orbitals, made orthogonal by Löwdin's method, and our own script averages over energy, so counts and shares are approximate.", "A shell's centre is the mean energy of the middle 80% of its filled states, over all its element's atoms, and its marks are the means around their 10% and 90% points. Its count includes its share of the bonds, so a formally empty shell has one too.", "Energies are from the Fermi level, and states are counted down to −12 eV, or −17 for Ga 4s and Ga 4p. A shell may have gaps between its marks, so its centre is a mean and needn't be a level. Weight in a distant band can pull a mark far out, and the centre too.", "Densities of states are of both spins, and are converged to about 5%, except beside narrow peaks and in dips. Those at the Fermi level are averaged over about 0.1 eV, so beside a steep edge they take in its tail.", "The rest of the states lies in shells that aren't named, such as most elements' outer s, or in no orbital, as between the atoms. Most metals' empty p shells aren't projected on, so their neighbours' counts and shares take in part of that weight.", "The empty d shell of Ca is projected on for the shares, and not for the counts.", "The d shell of Ca is wide enough to take in part of the neighbours' states, so its weight at the Fermi level can be too high.", "These states are calculated without spin–orbit coupling, which would split Pt 5d."], "values": {"filled_shells": {"Pt 5d": {"electrons_per_atom": 9.0, "centre_eV": -3.91, "lower_mark_eV": -5.8, "upper_mark_eV": -2.3}, "Ga 4s": {"electrons_per_atom": 1.1, "centre_eV": -6.82, "lower_mark_eV": -10.0, "upper_mark_eV": -1.8}, "Ga 4p": {"electrons_per_atom": 2.2, "centre_eV": -3.85, "lower_mark_eV": -8.5, "upper_mark_eV": -0.6}}, "states_at_the_fermi_level_per_eV_per_atom": 0.39, "mean_states_per_eV_per_atom_in_ranges_from_the_fermi_level": {"−1.5 to 0 eV": 0.38, "−0.3 to 0 eV": 0.37, "0 to 0.3 eV": 0.35, "0 to 1.5 eV": 0.28}, "shares_at_the_fermi_level_percent": {"Ga 4p": 57, "Pt 5d": 19, "Ca 3d": 11, "Ga 4s": 8, "the rest": 6}, "states_at_the_fermi_level_per_eV_per_atom_of_its_element": {"Ca 3d": 0.41, "Pt 5d": 0.25, "Ga 4s": 0.049, "Ga 4p": 0.37}}, "structure": {"cell": {"a": 8.78, "b": 4.263, "c": 9.548, "beta": 93.12}, "sites": [["Ca", "2e", 0.0508, 0.25, 0.3017], ["Pt", "2e", 0.1737, 0.25, 0.8868], ["Pt", "2e", 0.3934, 0.25, 0.1566], ["Pt", "2e", 0.7216, 0.25, 0.4873], ["Ga", "2e", 0.1871, 0.25, 0.6185], ["Ga", "2e", 0.4285, 0.25, 0.426], ["Ga", "2e", 0.4627, 0.25, 0.9051], ["Ga", "2e", 0.6904, 0.25, 0.2174], ["Ga", "2e", 0.7114, 0.25, 0.7483], ["Ga", "2e", 0.8964, 0.25, 0.9722]], "relaxed_in": "r²SCAN", "starting_structure": "a calculated one from the Alexandria database"}, "ground_state": {"method": "r²SCAN", "program": "our DFT code", "energy_above_hull_meV_per_atom": 49, "magnetic_order": "none"}, "notes_on_the_results": {"notes": ["Within 1.5 eV of the Fermi level the density of states, per eV and atom and averaged over about 0.1 eV, is highest (0.40) at −0.90 eV. Within 1.5 eV of the Fermi level it is lowest (0.22) at +0.85 eV."]}, "run_times": {"this_property": ["Our DFT code, r²SCAN single point with density of states, 2 runs (20 atoms, 128 k-points, 896-point k-mesh for the density of states): 99 s to 2.9 min each on 16 vCPUs (Intel Xeon).", "Of these, the runs added for the analysis of the shells (methods run: r²SCAN) used 26 vCPU-minutes.", "Of these, the runs added for the analysis of the Fermi level (methods run: r²SCAN) used 46 vCPU-minutes.", "A calculation may also rest on runs that weren't added for it."]}}